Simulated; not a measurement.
{"formula": "Rh4AuZn5", "space_group": "P4/mmm", "property": "Mössbauer parameters", "of": {"nucleus": "197Au"}, "method": {"name": "r²SCAN", "program": "dft", "known_error": "Those of linear gold(I) were 11 to 38% too small, and those of square-planar gold(III) up to 1.9 mm/s off, most of all where the measured one is near zero."}, "notes": ["Spin–orbit coupling is left out, which can move the gradients at and beside Au. In our tests it moved some heavy elements' by next to nothing, and Bi's in Bi₂Se₃ by over half."], "structure": {"cell": {"a": 3.041, "c": 14.833}, "sites": [["Rh", "2g", 0, 0, 0.2043], ["Rh", "2g", 0, 0, 0.4019], ["Au", "1a", 0, 0, 0], ["Zn", "1d", 0.5, 0.5, 0.5], ["Zn", "2h", 0.5, 0.5, 0.1124], ["Zn", "2h", 0.5, 0.5, 0.3047]], "relaxed_in": "r²SCAN", "starting_structure": "a calculated one from the Alexandria database"}, "values": {"sites": {"Au": {"isomer_shift_mm_per_s": null, "quadrupole_splitting_mm_per_s": -1.54, "Vzz_1e21_V_per_m2": -14.5, "asymmetry": 0, "Vzz_axis": "along c (towards a neighbouring Rh)"}}}, "ground_state": {"method": "r²SCAN", "program": "dft", "energy_above_hull_meV_per_atom": 21, "magnetic_order": "none"}, "notes_on_the_results": {"notes": ["The parameters are for atoms at rest. Velocities are for the γ ray of 77.3 keV. The splitting has the sign of eQVzz, for the ground level's tabulated quadrupole moment Q of +547 mb (Stone, IAEA, INDC(NDS)-0833, 2021).", "At Au the isomer shift comes out as +1.74 mm/s.", "By Löwdin's projections in the DFT code, Au's d orbitals hold 9.78 electrons, and dxy + dx²−y² − (dxz + dyz)/2 − dz² is +0.02, with z along the axis of Vzz. These counts move charge from anions to cations, so they compare only between sites with like neighbours, and to about 0.03 electron. A positive imbalance makes Vzz more positive, but uneven p orbitals, which aren't counted, often outweigh it.", "The isomer shift is against a source in Pt, from the density at the nucleus by a straight line that is fitted to the measured shifts of 12 sites. It misses those by nearly a fifth of their range, so the shift isn't given as a value."]}, "run_times": {"this_property": ["r²SCAN single point with electric field gradients (10 atoms, 2,888 k-points): 28 s on 4 vCPUs (AMD EPYC).", "r²SCAN single point with electric field gradients on a coarser k-mesh as a check (10 atoms, 1,350 k-points): 52 s on 4 vCPUs (Intel Xeon).", "r²SCAN single point (10 atoms, 676 k-points): 32 s on 4 vCPUs (AMD EPYC).", "Together these used 7.5 vCPU-minutes."]}}